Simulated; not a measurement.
{"series": "The ions of M(acac)(chd), in the gas", "what_changes": "the central atom, M", "about": "These values are gathered from the members' own records, and the series may have further members that aren't given here. A pair of members is compared in the methods that have both. The methods disagree on it if two put it in opposite orders, each by more than any stated margin, and it's otherwise too close to tell if one is within that margin. Signs are counted likewise. A percentage is null where the mean size is within the margin. Agreement between methods doesn't show that they're right.", "quantities": [{"quantity": "the vertical ionisation energy, in eV", "methods_and_checks": ["Single points in PySCF, in a triple-zeta basis with diffuse functions (quadruple zeta for CCSD(T)), on ωB97X-D3(BJ) structures, with a shared spin–orbit shift and, unless the value is vertical, zero-point energy. A member may never have been made. The check that follows covers only the members that are marked as within it. On 24 measured vertical ionisation energies of transition metals' compounds (d⁰ and d¹⁰ halides and oxides, metallocenes and two carbonyls), ωB97M-V is off by a mean of 0.22 eV (2.3%), which passes the limit of 5% that was set beforehand, as do its trends."], "members": [{"member": "Rh(acac)(chd)", "ωB97M-V": 7.26, "PBE0-D3(BJ)": 7.13, "r²SCAN-D4": 7.09, "B2GP-PLYP-D3(BJ)": 7.48}, {"member": "Ir(acac)(chd)", "ωB97M-V": 7.01, "PBE0-D3(BJ)": 6.97, "r²SCAN-D4": 6.98, "B2GP-PLYP-D3(BJ)": 7.24}], "agreement": {"margin": 0.05, "all methods": {"on_each_member's_sign": {"agree": 2, "disagree": 0}, "on_each_pair's_order": {"agree": 1, "disagree": 0}}, "PBE0-D3(BJ) against ωB97M-V": {"on_each_member's_sign": {"agree": 2, "disagree": 0}, "on_each_pair's_order": {"agree": 1, "disagree": 0}, "mean_difference": -0.085, "mean_absolute_difference_as_percent_of_the_mean_size": 1.2, "mean_absolute_difference_in_changes_between_members_as_percent_of_their_mean_size": 36.0}, "r²SCAN-D4 against ωB97M-V": {"on_each_member's_sign": {"agree": 2, "disagree": 0}, "on_each_pair's_order": {"agree": 1, "disagree": 0}, "mean_difference": -0.1, "mean_absolute_difference_as_percent_of_the_mean_size": 1.4, "mean_absolute_difference_in_changes_between_members_as_percent_of_their_mean_size": 56.0}, "B2GP-PLYP-D3(BJ) against ωB97M-V": {"on_each_member's_sign": {"agree": 2, "disagree": 0}, "on_each_pair's_order": {"agree": 1, "disagree": 0}, "mean_difference": 0.225, "mean_absolute_difference_as_percent_of_the_mean_size": 3.2, "mean_absolute_difference_in_changes_between_members_as_percent_of_their_mean_size": 4.0}}}, {"quantity": "the adiabatic ionisation energy, in eV", "methods_and_checks": ["Single points in PySCF, in a triple-zeta basis with diffuse functions (quadruple zeta for CCSD(T)), on ωB97X-D3(BJ) structures, with a shared spin–orbit shift and, unless the value is vertical, zero-point energy. A member may never have been made. Each ion has the lowest form that any start reached. Other isomers weren't searched for, and may lie lower. The check that follows covers only the members that are marked as within it. On 23 measured adiabatic ionisation energies of transition metals' compounds (small oxides, carbonyls, Cp compounds and three monofluorides), ωB97M-V is off by a mean of 0.22 eV (2.9%), which passes the limit of 5% that was set beforehand, as do its trends."], "members": [{"member": "Rh(acac)(chd)", "ωB97M-V": 6.96, "PBE0-D3(BJ)": 6.89, "r²SCAN-D4": 6.88, "B2GP-PLYP-D3(BJ)": 7.29}, {"member": "Ir(acac)(chd)", "ωB97M-V": 6.8, "PBE0-D3(BJ)": 6.8, "r²SCAN-D4": 6.78, "B2GP-PLYP-D3(BJ)": 7.07}], "agreement": {"margin": 0.05, "all methods": {"on_each_member's_sign": {"agree": 2, "disagree": 0}, "on_each_pair's_order": {"agree": 1, "disagree": 0}}, "PBE0-D3(BJ) against ωB97M-V": {"on_each_member's_sign": {"agree": 2, "disagree": 0}, "on_each_pair's_order": {"agree": 1, "disagree": 0}, "mean_difference": -0.035, "mean_absolute_difference_as_percent_of_the_mean_size": 0.5, "mean_absolute_difference_in_changes_between_members_as_percent_of_their_mean_size": 43.8}, "r²SCAN-D4 against ωB97M-V": {"on_each_member's_sign": {"agree": 2, "disagree": 0}, "on_each_pair's_order": {"agree": 1, "disagree": 0}, "mean_difference": -0.05, "mean_absolute_difference_as_percent_of_the_mean_size": 0.7, "mean_absolute_difference_in_changes_between_members_as_percent_of_their_mean_size": 37.5}, "B2GP-PLYP-D3(BJ) against ωB97M-V": {"on_each_member's_sign": {"agree": 2, "disagree": 0}, "on_each_pair's_order": {"agree": 1, "disagree": 0}, "mean_difference": 0.3, "mean_absolute_difference_as_percent_of_the_mean_size": 4.4, "mean_absolute_difference_in_changes_between_members_as_percent_of_their_mean_size": 37.5}}}, {"quantity": "the adiabatic electron affinity, in eV", "methods_and_checks": ["Single points in PySCF, in a triple-zeta basis with diffuse functions (quadruple zeta for CCSD(T)), on ωB97X-D3(BJ) structures, with a shared spin–orbit shift and, unless the value is vertical, zero-point energy. A member may never have been made. Each ion has the lowest form that any start reached. Other isomers weren't searched for, and may lie lower. The check that follows covers only the members that are marked as within it. On 36 measured adiabatic electron affinities of transition metals' compounds (mostly oxides and carbonyls, with only two halides), ωB97M-V is off by a mean of 0.20 eV (9.8%), which passes the limit of 12% that was set beforehand, as do its trends."], "members": [{"member": "Rh(acac)(chd)", "ωB97M-V": 0.17, "PBE0-D3(BJ)": 0.14, "r²SCAN-D4": 0.19, "B2GP-PLYP-D3(BJ)": 0.0}, {"member": "Ir(acac)(chd)", "ωB97M-V": 0.09, "PBE0-D3(BJ)": 0.2, "r²SCAN-D4": 0.29, "B2GP-PLYP-D3(BJ)": 0.03}], "agreement": {"margin": 0.05, "all methods": {"on_each_member's_sign": {"agree": 0, "disagree": 0, "too_close_to_tell": 2}, "on_each_pair's_order": {"agree": 0, "disagree": 1}}, "PBE0-D3(BJ) against ωB97M-V": {"on_each_member's_sign": {"agree": 2, "disagree": 0}, "on_each_pair's_order": {"agree": 0, "disagree": 1}, "mean_difference": 0.04, "mean_absolute_difference_as_percent_of_the_mean_size": 53.8, "mean_absolute_difference_in_changes_between_members_as_percent_of_their_mean_size": 175.0}, "r²SCAN-D4 against ωB97M-V": {"on_each_member's_sign": {"agree": 2, "disagree": 0}, "on_each_pair's_order": {"agree": 0, "disagree": 1}, "mean_difference": 0.11, "mean_absolute_difference_as_percent_of_the_mean_size": 84.6, "mean_absolute_difference_in_changes_between_members_as_percent_of_their_mean_size": 225.0}, "B2GP-PLYP-D3(BJ) against ωB97M-V": {"on_each_member's_sign": {"agree": 0, "disagree": 0, "too_close_to_tell": 2}, "on_each_pair's_order": {"agree": 0, "disagree": 0, "too_close_to_tell": 1}, "mean_difference": -0.115, "mean_absolute_difference_as_percent_of_the_mean_size": 88.5, "mean_absolute_difference_in_changes_between_members_as_percent_of_their_mean_size": 137.5}}}, {"quantity": "the peak of the total cross section for ionisation by electrons, in Å²", "methods_and_checks": ["The binary-encounter-Bethe (BEB) model, on PySCF's Hartree–Fock orbitals with its threshold moved to DFT's ionisation energy, or on G₀W₀'s levels from ωB97X-D3(BJ). Both have core potentials beyond Ne. On 1 measured peak cross section of a transition metal's compound, BEB on Hartree–Fock's levels is off by 0.30 Å² (2.0%), but that is too few to judge."], "members": [{"member": "Rh(acac)(chd)", "BEB on Hartree–Fock's levels": 33.6, "BEB on G₀W₀'s levels": 39.8}, {"member": "Ir(acac)(chd)", "BEB on Hartree–Fock's levels": 34.5, "BEB on G₀W₀'s levels": 40.8}], "agreement": {"BEB on G₀W₀'s levels against BEB on Hartree–Fock's levels": {"on_each_member's_sign": {"agree": 2, "disagree": 0}, "on_each_pair's_order": {"agree": 1, "disagree": 0}, "mean_difference": 6.25, "mean_absolute_difference_as_percent_of_the_mean_size": 18.4, "mean_absolute_difference_in_changes_between_members_as_percent_of_their_mean_size": 11.1}}}, {"quantity": "the mean static electronic polarisability, in Å³", "methods_and_checks": ["ωB97M-V without its VV10 term, in PySCF, with all electrons in x2c-TZVPPall and diffuse functions. The polarisability is the electronic part alone, from the dipole in small static fields. The check that follows covers only the members that are marked as within it. On 16 measured polarisabilities (of hydrides, halides, three metallocenes and OsO4), ωB97M-V is off by a mean of 0.31 Å³ (3.6%), which passes the limit of 6% that was set beforehand, as do its trends."], "members": [{"member": "Rh(acac)(chd)", "ωB97M-V": 25.6}, {"member": "Ir(acac)(chd)", "ωB97M-V": 26.0}]}]}